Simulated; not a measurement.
{"formula": "Sr4HfTi3O12", "space_group": "Cmmm", "property": "band gap", "method": {"name": "HSE06, without phonons or spin–orbit coupling, but for the values that name the coupling", "program": "dft", "known_error": "In our tests on 25 oxides of early transition metals to which it gave 2 to 4 eV, HSE06 missed the measured gap, mostly an edge of absorption, by 0.4 eV on average, and was usually too wide."}, "notes": ["Whether the gap is direct is left open, since the calculated cell is nearly 4 copies of a smaller one, whose bands it folds together.", "The change that spin–orbit coupling makes to the gap is from HSE06 made self-consistent with it."], "structure": {"cell": {"a": 7.921, "b": 15.817, "c": 3.978}, "sites": [["Sr", "8p", 0.2419, 0.1278, 0], ["Hf", "2c", 0.5, 0, 0.5], ["Ti", "2d", 0, 0, 0.5], ["Ti", "4j", 0, 0.2493, 0.5], ["O", "2a", 0, 0, 0], ["O", "2b", 0.5, 0, 0], ["O", "4f", 0.25, 0.25, 0.5], ["O", "4h", 0.2417, 0, 0.5], ["O", "4i", 0, 0.2466, 0], ["O", "4j", 0, 0.1249, 0.5], ["O", "4j", 0, 0.3696, 0.5]], "relaxed_in": "r²SCAN", "starting_structure": "a calculated one from the Materials Project"}, "values": {"band_gap_eV": 3.4, "gap_type": null, "least_direct_gap_eV": null, "band_gap_with_spin_orbit_eV": 3.39}, "ground_state": {"method": "r²SCAN", "program": "dft", "energy_above_hull_meV_per_atom": 22, "band_gap_eV": 2.3, "band_gap_with_spin_orbit_eV": 2.29, "magnetic_order": "none"}, "run_times": {"this_property": ["HSE06 single point with band energies (20 atoms, 32 k-points, bands at 2 k-points): 28 s on 16 vCPUs (AMD EPYC).", "HSE06 single point (20 atoms, 32 k-points): 18 s on 16 vCPUs (AMD EPYC).", "HSE06+SOC single point (20 atoms, 32 k-points): 2.2 min on 16 vCPUs (AMD EPYC).", "Together these used 47 vCPU-minutes."]}}